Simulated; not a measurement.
{"formula": "Tl2TiBr6", "space_group": "Fm-3m", "property": "effective masses", "method": {"name": "r²SCAN+rVV10 without spin–orbit coupling or phonons, as the bare bands' conductivity masses, averaged over each edge's carriers at 300 K", "program": "The DFT code and BoltzTraP2 26.3.1", "known_error": "In our tests against HSE06 with spin–orbit coupling, r²SCAN's mean masses were 8% off for the electrons of 12 semiconductors and 13% off for the holes of nine, which were mostly too light."}, "notes": ["The distance to the next band is the least at one k-point, among the states within 0.1 eV of the edge.", "Spin–orbit coupling on its heavy atoms can change the masses markedly.", "The remaining notes are on the crystal's structure and ground state.", "The gap of a halide in r²SCAN+rVV10 is typically 25 to 35% too narrow, by our tests."], "structure": {"cell": {"a": 10.218}, "sites": [["Tl", "8c", 0.25, 0.25, 0.25], ["Ti", "4a", 0, 0, 0], ["Br", "24e", 0.2448, 0, 0]], "relaxed_in": "r²SCAN+rVV10", "starting_structure": "a calculated one, made by putting other elements into a structure from the Materials Project or the Crystallography Open Database and relaxing it with the learned potential PET-OMat"}, "values": {"electron_mass_mₑ": 1.7, "electron_density_of_states_mass_mₑ": 4.1, "effective_density_of_conduction_states_at_300_K_per_cm3": 2.1e+20, "conduction_bottom_at": "Γ", "distance_to_the_next_conduction_band_eV": 0.0, "hole_mass_mₑ": 1.2, "hole_density_of_states_mass_mₑ": 6.6, "effective_density_of_valence_states_at_300_K_per_cm3": 4.2e+20, "valence_top_at": "X", "distance_to_the_next_valence_band_eV": 0.0}, "ground_state": {"method": "r²SCAN+rVV10", "program": "dft", "energy_above_hull_meV_per_atom": 0, "magnetic_order": "none"}, "notes_on_the_results": {"notes": ["Three bands meet at the conduction bottom, to within 5 meV.", "The valence band comes within 0.02 eV of its top at Γ too."]}, "run_times": {"this_property": ["r²SCAN+rVV10 single point with band energies, 2 runs (9 atoms, 4×4×4 k-mesh): 3 s (bands at 1 k-point) and 6 s (bands at 16 k-points) on 4 vCPUs (AMD EPYC).", "r²SCAN+rVV10 single point with band energies, 4 runs (9 atoms, 4×4×4 k-mesh): from 5 s (bands at 80 k-points) to 15 s (bands at 320 k-points) on 16 vCPUs, summing to 42 s.", "BoltzTraP2, band interpolation and Boltzmann transport (9 atoms, 9 bands, 255 irreducible k-points): 6 s on 4 vCPUs (Intel Xeon).", "Together these used 12 vCPU-minutes."]}}